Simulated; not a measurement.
{"material": "amorphous SiO₂/largely crystalline HfO₂ with an oxide layer of 75% Dy and 25% Y", "family": "dipole layers between amorphous silica and largely crystalline hafnia", "design": {"dopant": "Y", "codopant": "Dy", "share": 75}, "added_cations_1e14_per_cm2": {"Dy": 5.44, "Y": 1.81}, "method": "Learned potentials made this structure. NEP89 quenched the two films, and PET-MAD relaxed them, and then, with every mass set to 25 u, melted the middle of the stack at 5000 K, held it at 3200 K for 4.5 ps, cooled it to 1400 K in 9 ps and then to 100 K, and relaxed it. r²SCAN in our DFT code at 500 eV (PAW, Γ point, dipole correction) then relaxed it for up to 12 steps, towards 0.12 eV/Å. Atoms tagged 0 stayed where the potentials put them, and those tagged 2 moved as one body. The undoped stacks' and crystalline oxides' values were calculated beforehand in our DFT code, with the same PAW files. A threshold shift is the vacuum step of a blank, which is the same stack with a layer of HfO₂, less this stack's. The learned potential is poor for open 4f shells, so it melted Y in place of Dy, and only the DFT relaxation tells the two apart. There Dy is trivalent, with its 4f electrons held in the core, so their levels are left out of the gap.", "check_against_measurements": "This method missed its check: for six elements, differences between mean shifts were 0.32 V off, where 0.25 was allowed and predicting no change gives 0.44. That supports a large change's direction, and not its size. The other quantities are unchecked. Measured with Dy alone, in other stacks: about −0.25 V from a 1 nm cap, of which an unknown share reached the interface (Van Elshocht et al., Journal of Vacuum Science and Technology B 27, 209, 2009). Measured with Y alone, in other stacks: −0.14 V for 0.1 nm of its oxide, and −0.22 V for 0.7 nm (Zheng et al., IEEE Transactions on Electron Devices, 2022).", "limits": "There is no silicon channel, gate metal or fixed charge, and the layer was put at the interface by hand. The potentials have no explicit long-range electrostatics. PET-MAD's energies favour large dipoles more than r²SCAN's do, so it probably exaggerates differences between layers. The slab's free faces can set its gap. The melt's height is fixed by an assumed volume for each oxide, which the added thickness mostly repeats.", "note": "This is one small glass. Its step scatters from glass to glass by 0.6 to 1.2 V, depending on the layer, so only the mean of many is a prediction. A state's shares are as our DFT code divides it among the atoms, and another division would give other shares.", "caution": "Some of these results are doubtful; see the notes after them.", "zero_of_the_shifts": "The blank only adds HfO₂ to HfO₂, which should shift nothing, yet its vacuum step lies 0.26 ± 0.05 V from that of the stack with no layer, for an unknown cause. So the zero of these shifts is unsure by about that much, and those from the blank were mostly more negative than the measured ones.", "threshold_shift_of_all_cells_V": {"mean": -0.321, "standard_error": 0.068, "cells": 128, "mean_from_the_stack_with_no_layer": -0.056}, "r2SCAN": {"vacuum_step_hafnia_less_silica_eV": -1.859, "slab_gap_eV": 4.294, "highest_filled_state_shares": {"O": 0.95, "Si": 0.02, "Hf": 0.0, "Dy": 0.03, "Y": 0.0}, "lowest_empty_state_shares": {"O": 0.45, "Si": 0.0, "Hf": 0.53, "Dy": 0.02, "Y": 0.0}, "threshold_shift_V": -0.144, "largest_force_left_eV_per_angstrom": 0.109, "dopants": {"Dy": {"effective_coordination_number": 5.41, "oxygen_bond_angstrom": 2.267, "share_of_its_oxygens_on_Si": 0.52, "share_of_its_oxygens_on_Hf": 0.63}, "Y": {"effective_coordination_number": 4.56, "oxygen_bond_angstrom": 2.254, "share_of_its_oxygens_on_Si": 0.78, "share_of_its_oxygens_on_Hf": 0.11}}, "Si_O_Si_bridges": 39, "oxygens_on_one_Si": 18, "O_O_bonds": 0}, "structure_from_the_learned_potentials": {"cell_angstrom": [10.5, 10.5, 30.0], "elements": "O O Si O Si Si Si O O O O Si O O O O O O O Si O Si O Si O Si Si O O Si O Si O O O O O Si O O Si O Si Si O O Si O O O O Si Si O O O Si O Si O O O O O O O O Si O Si Si O Hf O O Hf O Hf O O Hf O Hf O O O O O Hf Hf O O Hf O O O O Hf O O Hf O O O O O O O Hf Hf O O O O Hf O Hf O Hf Hf O O Hf Hf Hf O O Hf O O Hf O Hf O O O O Hf O Hf O O O O O O O O O Dy O O Dy Y O O O O Dy Dy O Y Dy Dy", "tags": "01110001101101101001010101101101101111000100010111111011000110001001110122111111122221211221121121211211112212212122222112221121222221112211212111111111111111111111", "positions_angstrom": [[1.367, 3.552, 9.259], [1.121, 3.584, 11.717], [9.145, 5.25, 10.371], [5.034, 4.676, 14.133], [2.68, 0.043, 7.464], [1.785, 3.06, 7.762], [7.221, 2.867, 6.147], [6.434, 1.84, 13.119], [0.099, 1.377, 10.423], [1.906, 1.447, 7.696], [3.924, 1.068, 12.619], [2.92, 7.681, 12.272], [5.672, 4.278, 8.851], [8.85, 8.085, 13.359], [4.194, 6.87, 13.019], [3.459, 10.0, 8.81], [5.598, 5.169, 11.472], [0.466, 3.497, 6.837], [2.461, 7.602, 8.789], [4.202, 4.492, 15.571], [6.526, 1.433, 5.746], [7.84, 7.287, 12.435], [8.234, 2.994, 7.5], [7.34, 9.779, 10.796], [9.153, 5.465, 6.77], [5.368, 5.731, 12.962], [10.268, 2.662, 11.415], [6.089, 9.77, 6.98], [8.862, 10.181, 11.262], [5.333, 1.486, 11.966], [8.081, 5.749, 9.088], [0.0, 10.276, 10.758], [2.647, 4.77, 15.21], [5.876, 3.805, 6.36], [8.119, 10.123, 17.211], [7.054, 8.3, 11.419], [8.591, 6.099, 11.637], [1.588, 4.553, 10.486], [10.291, 7.312, 8.083], [7.688, 7.738, 7.558], [4.943, 3.433, 7.671], [6.658, 9.94, 14.964], [8.811, 6.591, 7.891], [9.366, 3.856, 6.617], [3.839, 0.305, 6.316], [3.645, 8.328, 10.959], [5.399, 0.698, 6.712], [3.256, 4.781, 10.45], [0.684, 3.324, 16.454], [0.16, 5.51, 14.75], [1.604, 6.818, 12.223], [10.112, 6.553, 17.196], [1.135, 4.754, 15.754], [5.242, 8.067, 8.77], [9.132, 3.65, 10.716], [4.715, 5.588, 16.652], [3.756, 8.474, 9.341], [8.5, 3.417, 5.228], [6.584, 8.789, 8.148], [5.031, 2.7, 10.891], [0.276, 5.574, 10.208], [1.533, 9.385, 7.167], [3.312, 3.668, 7.461], [7.314, 9.8, 9.196], [6.123, 0.235, 11.234], [0.505, 9.265, 9.56], [5.182, 1.82, 7.903], [6.728, 9.635, 16.594], [9.861, 2.07, 12.842], [4.85, 4.22, 10.369], [1.046, 8.33, 8.346], [0.882, 9.904, 12.032], [8.468, 9.68, 23.238], [4.97, 0.615, 24.765], [8.586, 6.964, 20.819], [3.433, 10.126, 17.043], [4.867, 1.569, 20.878], [4.84, 7.09, 17.885], [8.5, 9.487, 21.103], [4.973, 9.195, 21.101], [10.229, 2.908, 20.693], [10.215, 5.548, 22.956], [1.463, 4.428, 23.242], [3.218, 0.292, 22.953], [3.216, 5.539, 22.947], [10.089, 9.505, 19.033], [10.218, 0.297, 22.945], [1.311, 1.809, 20.097], [1.527, 2.094, 18.086], [6.718, 7.015, 24.338], [1.466, 0.614, 24.766], [7.311, 3.895, 18.802], [5.133, 0.202, 19.461], [1.463, 3.056, 24.716], [4.951, 4.071, 20.995], [10.135, 4.178, 19.156], [4.963, 3.057, 24.72], [8.378, 5.503, 19.357], [3.215, 3.013, 22.76], [3.548, 6.629, 19.385], [6.711, 2.929, 20.535], [8.465, 5.867, 24.772], [5.502, 0.102, 17.193], [1.522, 9.477, 21.081], [6.493, 6.677, 19.245], [1.549, 4.134, 21.166], [10.216, 8.27, 22.759], [6.717, 8.269, 22.755], [6.905, 8.086, 20.687], [10.217, 7.018, 24.344], [4.967, 5.866, 24.761], [9.881, 1.541, 18.147], [10.218, 3.021, 22.758], [10.123, 6.871, 18.824], [3.218, 7.012, 24.335], [3.217, 8.265, 22.751], [10.218, 1.764, 24.34], [6.719, 0.296, 22.948], [6.718, 1.762, 24.343], [3.291, 2.871, 20.611], [8.363, 4.267, 21.107], [8.468, 0.614, 24.766], [1.467, 9.679, 23.237], [3.217, 1.762, 24.344], [10.29, 8.24, 20.578], [3.617, 8.175, 16.457], [8.466, 8.309, 24.711], [3.055, 8.237, 20.639], [4.966, 8.307, 24.709], [8.469, 3.056, 24.713], [4.966, 4.424, 23.241], [6.718, 5.544, 22.95], [8.467, 4.431, 23.243], [3.871, 0.029, 15.126], [6.727, 1.433, 19.131], [1.404, 7.022, 20.791], [1.469, 8.308, 24.71], [4.968, 9.678, 23.237], [3.889, 9.06, 18.836], [8.468, 0.229, 19.337], [1.469, 5.866, 24.767], [3.44, 1.123, 18.588], [6.712, 3.017, 22.762], [6.237, 8.102, 16.683], [6.795, 9.427, 19.258], [10.198, 7.832, 16.241], [1.088, 5.779, 17.098], [7.906, 2.011, 15.536], [2.727, 8.74, 13.531], [8.61, 0.706, 13.816], [2.713, 3.632, 18.789], [8.842, 5.53, 17.19], [4.769, 8.523, 14.634], [0.325, 7.602, 13.921], [1.654, 0.481, 16.836], [4.398, 2.996, 16.046], [8.62, 1.708, 20.731], [6.654, 6.637, 13.389], [5.687, 1.6, 15.14], [10.228, 9.957, 16.758], [10.468, 10.23, 14.633], [2.051, 0.366, 13.538], [8.826, 3.192, 17.075], [1.61, 5.467, 19.322]]}, "structure_after_r2SCAN": {"cell_angstrom": [10.5, 10.5, 30.0], "elements": "O O Si O Si Si Si O O O O Si O O O O O O O Si O Si O Si O Si Si O O Si O Si O O O O O Si O O Si O Si Si O O Si O O O O Si Si O O O Si O Si O O O O O O O O Si O Si Si O Hf O O Hf O Hf O O Hf O Hf O O O O O Hf Hf O O Hf O O O O Hf O O Hf O O O O O O O Hf Hf O O O O Hf O Hf O Hf Hf O O Hf Hf Hf O O Hf O O Hf O Hf O O O O Hf O Hf O O O O O O O O O Dy O O Dy Y O O O O Dy Dy O Y Dy Dy", "tags": "01110001101101101001010101101101101111000100010111111011000110001001110122111111122221211221121121211211112212212122222112221121222221112211212111111111111111111111", "positions_angstrom": [[1.367, 3.552, 9.259], [1.194, 3.644, 11.694], [9.204, 5.284, 10.348], [5.289, 4.664, 14.082], [2.68, 0.043, 7.464], [1.785, 3.06, 7.762], [7.221, 2.867, 6.147], [6.642, 1.943, 13.009], [0.177, 1.416, 10.397], [1.906, 1.447, 7.696], [4.101, 1.198, 12.683], [3.078, 7.69, 12.282], [5.672, 4.278, 8.851], [8.974, 8.197, 13.318], [4.342, 6.88, 13.029], [3.459, 10.0, 8.81], [5.676, 5.219, 11.423], [0.466, 3.497, 6.837], [2.461, 7.602, 8.789], [4.461, 4.553, 15.527], [6.526, 1.433, 5.746], [7.974, 7.359, 12.414], [8.234, 2.994, 7.5], [7.402, 9.83, 10.786], [9.153, 5.465, 6.77], [5.534, 5.759, 12.928], [10.354, 2.709, 11.385], [6.089, 9.77, 6.98], [8.928, 10.248, 11.236], [5.477, 1.571, 11.938], [8.081, 5.749, 9.088], [0.068, 10.32, 10.743], [2.916, 4.804, 15.104], [5.876, 3.805, 6.36], [8.418, 10.247, 17.061], [7.148, 8.351, 11.417], [8.705, 6.166, 11.614], [1.64, 4.595, 10.448], [10.291, 7.312, 8.083], [7.688, 7.738, 7.558], [4.943, 3.433, 7.671], [6.883, 10.039, 14.85], [8.811, 6.591, 7.891], [9.366, 3.856, 6.617], [3.839, 0.305, 6.316], [3.743, 8.343, 10.953], [5.399, 0.698, 6.712], [3.302, 4.82, 10.41], [0.943, 3.438, 16.346], [0.417, 5.639, 14.68], [1.743, 6.865, 12.21], [10.455, 6.67, 17.084], [1.406, 4.86, 15.648], [5.242, 8.067, 8.77], [9.202, 3.691, 10.7], [4.984, 5.708, 16.54], [3.756, 8.474, 9.341], [8.5, 3.417, 5.228], [6.584, 8.789, 8.148], [5.089, 2.747, 10.867], [0.336, 5.622, 10.172], [1.533, 9.385, 7.167], [3.312, 3.668, 7.461], [7.314, 9.8, 9.196], [6.171, 0.259, 11.229], [0.505, 9.265, 9.56], [5.182, 1.82, 7.903], [7.011, 9.76, 16.48], [9.977, 2.129, 12.817], [4.89, 4.261, 10.354], [1.046, 8.33, 8.346], [0.984, 9.955, 11.999], [8.84, 9.856, 23.119], [5.342, 0.791, 24.646], [8.939, 7.139, 20.689], [3.73, 10.238, 16.974], [5.224, 1.743, 20.758], [5.151, 7.193, 17.799], [8.848, 9.664, 20.988], [5.34, 9.372, 20.99], [10.576, 3.085, 20.584], [10.587, 5.724, 22.837], [1.835, 4.605, 23.123], [3.59, 0.468, 22.834], [3.588, 5.715, 22.828], [10.414, 9.654, 18.922], [10.59, 0.473, 22.826], [1.631, 1.971, 19.976], [1.846, 2.243, 17.978], [7.09, 7.191, 24.219], [1.838, 0.79, 24.647], [7.657, 4.056, 18.686], [5.476, 0.365, 19.345], [1.835, 3.232, 24.597], [5.307, 4.25, 20.871], [10.486, 4.32, 19.036], [5.334, 3.233, 24.601], [8.725, 5.672, 19.237], [3.587, 3.189, 22.641], [3.886, 6.756, 19.307], [7.066, 3.096, 20.41], [8.837, 6.044, 24.653], [5.8, 0.233, 17.095], [1.891, 9.643, 20.954], [6.834, 6.84, 19.142], [1.91, 4.3, 21.044], [10.588, 8.446, 22.64], [7.088, 8.445, 22.636], [7.254, 8.262, 20.565], [10.589, 7.194, 24.225], [5.339, 6.042, 24.642], [10.173, 1.673, 18.008], [10.59, 3.197, 22.639], [10.486, 7.012, 18.707], [3.59, 7.188, 24.216], [3.589, 8.441, 22.632], [10.59, 1.94, 24.221], [7.09, 0.472, 22.829], [7.09, 1.938, 24.224], [3.657, 3.042, 20.484], [8.721, 4.446, 20.989], [8.84, 0.79, 24.647], [1.839, 9.855, 23.118], [3.589, 1.938, 24.225], [10.638, 8.396, 20.459], [3.883, 8.272, 16.409], [8.838, 8.485, 24.592], [3.405, 8.39, 20.535], [5.338, 8.483, 24.59], [8.841, 3.232, 24.594], [5.338, 4.6, 23.122], [7.09, 5.72, 22.831], [8.839, 4.607, 23.124], [4.133, 0.078, 15.058], [7.07, 1.596, 19.01], [1.745, 7.188, 20.684], [1.841, 8.484, 24.591], [5.34, 9.854, 23.118], [4.246, 9.185, 18.747], [8.804, 0.401, 19.221], [1.841, 6.043, 24.648], [3.758, 1.252, 18.502], [7.084, 3.193, 22.643], [6.509, 8.231, 16.587], [7.148, 9.59, 19.134], [10.54, 7.962, 16.151], [1.422, 5.886, 16.988], [8.092, 2.094, 15.463], [2.918, 8.791, 13.502], [8.787, 0.731, 13.783], [3.043, 3.773, 18.664], [9.168, 5.673, 17.087], [5.004, 8.583, 14.577], [0.475, 7.734, 13.836], [1.956, 0.608, 16.75], [4.657, 3.078, 16.066], [8.967, 1.886, 20.607], [6.799, 6.692, 13.362], [5.889, 1.705, 15.017], [10.536, 10.082, 16.68], [10.699, 10.309, 14.55], [2.228, 0.405, 13.49], [9.088, 3.311, 16.94], [1.941, 5.619, 19.212]]}, "notes_on_the_results": {"known_limit": "Where our DFT code holds a lanthanide's 4f shell in the core, it uses pslibrary's PAW files with an added f projector. That projector was set by agreement with VASP, so a repeat in VASP isn't wholly independent. "}, "run_times": ["melt and quench of 2 cells with the learned potential PET-MAD, 64 runs (164 atoms): 2,912 to 4,964 s each on 4 vCPUs (AMD EPYC, Intel Xeon).", "r²SCAN relaxation in our DFT code, 128 runs (164 atoms): 131 to 1,145 s each on 16 vCPUs (AMD EPYC, Intel Xeon).", "HSE06 single point in our DFT code, 4 runs (164 atoms): 548 to 1,209 s each on 16 vCPUs (AMD EPYC, Intel Xeon)."]}